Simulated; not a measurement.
{"material": "amorphous Tb₀.₈Ge₀.₂O₁.₁₆N₀.₂₉ on 4H-SiC", "family": "amorphous insulators on GaN and silicon carbide", "design": {"channel": "4H-SiC", "host": "Tb", "guest": "Ge", "share": 0.2, "nitrogen": 0.2}, "what": "one cell of amorphous Tb₀.₈Ge₀.₂O₁.₁₆N₀.₂₉", "formula": "Tb32Ge8N12O46", "method": "Quenched from the melt with the learned potential PET-MAD, which also gave the vibrations, and relaxed with its cell in r²SCAN (our DFT code). The gap with vibrations is from one snapshot, so its difference from the gap at rest is noisy. A gap is at Γ. It passes over one filled level for every 20 anions, and up to as many empty ones that are spread over fewer than ten atoms. The optical permittivity is from r²SCAN in VASP.", "check_against_measurements": {"summary": "Barriers for holes were compared with 18 photoemission values from three groups, mostly of simple oxides on GaN. A change of insulator within one group's values was 0.63 eV off, against 1.03 eV for predicting no change, but among the metal oxides alone it was hardly better than predicting no change. Barriers for electrons failed the same check (1.6 eV off, no better than no change), and oxynitrides, the interface's own dipole and the other properties are unchecked.", "properties": {"barrier for holes": {"bar": "missed, with an error in a change of 0.63 eV, where 0.5 was allowed and predicting no change gives 1.03", "least_change_taken_as_resolved": "0.65 eV"}}, "failed": {"barrier for electrons": "an error in a change of 1.63 eV, against a bar of 0.50 and 1.60 for predicting no change"}}, "known_limit": "Against 12 measured cases on GaN and SiC, ten of this method's conduction edges were within about 0.8 eV, as often high as low. MgO's was about 3 eV too low, and that of an oxide of Al and Ti 1.5 eV too high. So a change in the barrier for electrons between insulators was no better than predicting none. Where our DFT code holds a lanthanide's 4f shell in the core, it uses pslibrary's PAW files with an added f projector. That projector was set by agreement with VASP, so a repeat in VASP isn't wholly independent.", "caveats": ["The learned potential treated Tb as Y. DFT has Tb with its 4f shell in the core, so the edges leave out any 4f levels.", "By our own rule, a cell is partly crystallised if its cations' strongest Bragg peak is over half a perfect crystal's. Glassy ones have 0.15 to 0.4 of it, and some lie between.", "The hybrid's gaps of these glasses can miss those of real films by about 2 eV either way. Silica's is 9.9 eV against a measured 8.9 (Afanas'ev and Stesmans, 2000), and MgO's barriers on GaN are 2.3 eV for holes and 0.1 for electrons, against a measured 1.2 and 2.8 (Supardan and colleagues, 2019)."], "quench_ps": 14.4, "partly_crystallised": false, "density_g_cm3": 7.572, "optical_permittivity_zz": 4.212, "gap_ev": {"r2scan": 3.063, "hse06": 3.915, "dielectric_dependent_pbe0": 4.542, "dielectric_dependent_pbe0_with_vibrations": 4.146}, "cations": {"Ge": {"anions_around": 4.0, "median_bond_angstrom": 1.818}, "Tb": {"anions_around": 6.312, "median_bond_angstrom": 2.341}}, "largest_force_left_ev_angstrom": 0.044, "structure_from_learned_potential": {"lattice_angstrom": [[11.225, 0.0, 0.0], [0.0, 11.225, 0.0], [0.0, 0.0, 11.225]], "sites_fractional": [["Ge", 0.1231, 0.6665, 0.677], ["Tb", 0.3478, 0.8163, 0.4383], ["Ge", 0.6208, 0.5493, 0.4549], ["Tb", 0.1562, 0.0572, 0.0062], ["Tb", 0.5953, 0.7971, 0.8618], ["O", 0.5033, 0.9359, 0.5245], ["N", 0.1432, 0.8541, 0.064], ["Tb", 0.8828, 0.3305, 0.0011], ["O", 0.5476, 0.2213, 0.0528], ["O", 0.8647, 0.2425, 0.7974], ["N", 0.1956, 0.9094, 0.3127], ["N", 0.1336, 0.7756, 0.7967], ["O", 0.4633, 0.5385, 0.0851], ["Tb", 0.3286, 0.0891, 0.2645], ["O", 0.2588, 0.0335, 0.8355], ["O", 0.3006, 0.6845, 0.2961], ["O", 0.4164, 0.755, 0.9641], ["O", 0.6987, 0.686, 0.9809], ["Tb", 0.7531, 0.0933, 0.889], ["N", 0.4504, 0.9048, 0.2817], ["Tb", 0.6004, 0.2523, 0.2272], ["O", 0.4108, 0.2047, 0.6468], ["Ge", 0.8468, 0.6373, 0.6173], ["O", 0.8219, 0.5064, 0.098], ["Tb", 0.2388, 0.1361, 0.6604], ["O", 0.6979, 0.9274, 0.964], ["Tb", 0.0112, 0.3996, 0.6226], ["Tb", 0.3202, 0.866, 0.748], ["O", 0.9508, 0.0206, 0.8646], ["O", 0.3384, 0.268, 0.9204], ["O", 0.7067, 0.4234, 0.8867], ["O", 0.1488, 0.1435, 0.1877], ["N", 0.7668, 0.6245, 0.4738], ["Tb", 0.5607, 0.0793, 0.6619], ["N", 0.9721, 0.342, 0.1982], ["Tb", 0.0301, 0.5318, 0.1305], ["Tb", 0.8564, 0.3845, 0.3571], ["Tb", 0.1397, 0.3007, 0.3184], ["O", 0.8068, 0.1638, 0.0607], ["O", 0.9922, 0.1603, 0.3962], ["Tb", 0.8315, 0.5776, 0.8869], ["O", 0.04, 0.4363, 0.4349], ["O", 0.9612, 0.7045, 0.9847], ["O", 0.482, 0.7395, 0.7003], ["Tb", 0.3387, 0.823, 0.1453], ["Tb", 0.4337, 0.1019, 0.935], ["Tb", 0.9202, 0.9046, 0.6967], ["Tb", 0.1001, 0.0116, 0.4599], ["O", 0.0098, 0.4683, 0.939], ["N", 0.1153, 0.2739, 0.7285], ["Tb", 0.8162, 0.1167, 0.4956], ["O", 0.2499, 0.1661, 0.4427], ["O", 0.8549, 0.4999, 0.7001], ["O", 0.6007, 0.2057, 0.8131], ["O", 0.523, 0.1228, 0.3511], ["O", 0.0536, 0.2158, 0.9483], ["Tb", 0.9323, 0.1398, 0.2087], ["Tb", 0.7171, 0.3386, 0.6873], ["Tb", 0.1373, 0.6051, 0.4018], ["N", 0.5071, 0.6609, 0.4589], ["O", 0.7073, 0.9338, 0.4093], ["O", 0.2527, 0.9437, 0.5843], ["O", 0.4073, 0.3031, 0.2764], ["O", 0.2478, 0.6901, 0.5742], ["Ge", 0.113, 0.7412, 0.9528], ["Tb", 0.8586, 0.7888, 0.3666], ["Tb", 0.1893, 0.3877, 0.8724], ["Tb", 0.6242, 0.7857, 0.5707], ["O", 0.9401, 0.9283, 0.2111], ["N", 0.0181, 0.6973, 0.2687], ["O", 0.026, 0.0714, 0.653], ["O", 0.1903, 0.4773, 0.2448], ["N", 0.3892, 0.5071, 0.8354], ["O", 0.9259, 0.9237, 0.4969], ["O", 0.8528, 0.3114, 0.544], ["O", 0.34, 0.017, 0.0799], ["O", 0.7521, 0.0114, 0.6823], ["Tb", 0.4003, 0.5618, 0.6292], ["Ge", 0.5596, 0.9699, 0.3728], ["Ge", 0.3745, 0.6014, 0.96], ["Tb", 0.5171, 0.3645, 0.9212], ["N", 0.9996, 0.6767, 0.5727], ["O", 0.492, 0.9598, 0.8072], ["O", 0.6356, 0.4569, 0.3169], ["O", 0.5775, 0.4497, 0.5761], ["N", 0.7717, 0.7391, 0.7217], ["O", 0.3377, 0.4516, 0.4719], ["Tb", 0.825, 0.832, 0.0671], ["Ge", 0.0818, 0.8402, 0.2194], ["O", 0.2127, 0.6154, 0.0047], ["Ge", 0.0067, 0.1656, 0.7938], ["Tb", 0.664, 0.5933, 0.1463], ["Tb", 0.448, 0.2835, 0.48], ["Tb", 0.3783, 0.5034, 0.2808], ["O", 0.6403, 0.2091, 0.5484], ["O", 0.7717, 0.2096, 0.316], ["O", 0.1547, 0.517, 0.7107], ["O", 0.7406, 0.7504, 0.2166]]}, "structure_after_r2scan": {"lattice_angstrom": [[11.152, 0.191, -0.118], [0.191, 11.5, -0.106], [-0.118, -0.106, 11.242]], "sites_fractional": [["Ge", 0.1254, 0.6685, 0.6819], ["Tb", 0.3482, 0.8169, 0.4391], ["Ge", 0.63, 0.5567, 0.4528], ["Tb", 0.1369, 0.0267, 0.0048], ["Tb", 0.5932, 0.803, 0.8578], ["O", 0.5093, 0.9384, 0.513], ["N", 0.1476, 0.8336, 0.0748], ["Tb", 0.8756, 0.3302, 0.0033], ["O", 0.526, 0.2138, 0.0421], ["O", 0.8554, 0.239, 0.8008], ["N", 0.1869, 0.914, 0.328], ["N", 0.1245, 0.7762, 0.8021], ["O", 0.4518, 0.6005, 0.1015], ["Tb", 0.3117, 0.0603, 0.2638], ["O", 0.2524, 0.018, 0.8502], ["O", 0.2877, 0.6918, 0.2999], ["O", 0.403, 0.7605, 0.9355], ["O", 0.6972, 0.6957, 0.9815], ["Tb", 0.7533, 0.0863, 0.8962], ["N", 0.4529, 0.8881, 0.2803], ["Tb", 0.6126, 0.2294, 0.2116], ["O", 0.4142, 0.215, 0.6379], ["Ge", 0.8449, 0.6439, 0.6253], ["O", 0.8225, 0.5121, 0.0883], ["Tb", 0.2572, 0.149, 0.707], ["O", 0.6621, 0.9416, 0.9775], ["Tb", 0.0112, 0.4191, 0.6161], ["Tb", 0.3153, 0.8604, 0.7469], ["O", 0.9142, 0.9565, 0.9136], ["O", 0.3336, 0.2462, 0.8773], ["O", 0.7033, 0.419, 0.8868], ["O", 0.1426, 0.1352, 0.1761], ["N", 0.7629, 0.6464, 0.4831], ["Tb", 0.56, 0.081, 0.6536], ["N", 0.9661, 0.3381, 0.1944], ["Tb", 0.0255, 0.5317, 0.1306], ["Tb", 0.8542, 0.3769, 0.358], ["Tb", 0.1389, 0.3031, 0.3085], ["O", 0.7862, 0.1756, 0.0717], ["O", 0.0007, 0.1617, 0.3988], ["Tb", 0.8236, 0.5744, 0.8907], ["O", 0.038, 0.4363, 0.4271], ["O", 0.962, 0.691, 0.9899], ["O", 0.4815, 0.738, 0.692], ["Tb", 0.3505, 0.7996, 0.1391], ["Tb", 0.4299, 0.077, 0.9455], ["Tb", 0.9178, 0.9029, 0.7185], ["Tb", 0.1036, 0.0191, 0.4823], ["O", 0.0147, 0.4546, 0.9403], ["N", 0.1126, 0.2904, 0.7265], ["Tb", 0.8182, 0.1152, 0.4959], ["O", 0.2703, 0.186, 0.4123], ["O", 0.8465, 0.504, 0.6986], ["O", 0.6109, 0.2013, 0.8023], ["O", 0.515, 0.1141, 0.3285], ["O", 0.0335, 0.1853, 0.943], ["Tb", 0.9347, 0.1352, 0.2093], ["Tb", 0.7169, 0.3378, 0.6816], ["Tb", 0.1396, 0.6004, 0.4058], ["N", 0.5018, 0.6558, 0.4499], ["O", 0.7139, 0.9488, 0.3999], ["O", 0.2652, 0.9652, 0.5933], ["O", 0.471, 0.3457, 0.2766], ["O", 0.2476, 0.7025, 0.5833], ["Ge", 0.1094, 0.7326, 0.9561], ["Tb", 0.8615, 0.7981, 0.3694], ["Tb", 0.1992, 0.4065, 0.8685], ["Tb", 0.6209, 0.7857, 0.5698], ["O", 0.943, 0.9263, 0.2088], ["N", 0.0202, 0.6976, 0.2754], ["O", 0.0274, 0.0697, 0.6913], ["O", 0.1944, 0.4754, 0.2409], ["N", 0.3997, 0.5014, 0.8414], ["O", 0.9363, 0.9292, 0.511], ["O", 0.8612, 0.3088, 0.5501], ["O", 0.3318, 0.994, 0.0793], ["O", 0.7526, 0.0111, 0.6903], ["Tb", 0.4044, 0.5604, 0.6243], ["Ge", 0.5606, 0.9667, 0.3619], ["Ge", 0.3792, 0.608, 0.9534], ["Tb", 0.5182, 0.3389, 0.9014], ["N", 0.0003, 0.6582, 0.5786], ["O", 0.4838, 0.9627, 0.7916], ["O", 0.6759, 0.4813, 0.3179], ["O", 0.5881, 0.4588, 0.5699], ["N", 0.7714, 0.7456, 0.7302], ["O", 0.3298, 0.4595, 0.4683], ["Tb", 0.8246, 0.8425, 0.0556], ["Ge", 0.0848, 0.8335, 0.2281], ["O", 0.2141, 0.606, 0.9885], ["Ge", 0.0071, 0.1941, 0.7866], ["Tb", 0.668, 0.6083, 0.152], ["Tb", 0.4404, 0.2806, 0.4614], ["Tb", 0.3859, 0.5196, 0.286], ["O", 0.6424, 0.2068, 0.5409], ["O", 0.7789, 0.2036, 0.3211], ["O", 0.1723, 0.5224, 0.709], ["O", 0.7463, 0.7606, 0.2161]]}, "run_times": ["r²SCAN and HSE06 on the channel's crystal in our DFT code (8 atoms): 8 s on 16 vCPUs (Intel Xeon).", "melt, quench and vibrations of the glass with PET-MAD, 6 runs (98 atoms): 999 to 2,184 s each on 4 vCPUs (AMD EPYC, Intel Xeon).", "r²SCAN relaxation of the glass in our DFT code, 6 runs (98 atoms): 214 to 774 s each on 16 vCPUs (AMD EPYC, Intel Xeon).", "levels of the glass in our DFT code, once with HSE06 and twice with dielectric-dependent PBE0, 6 runs (98 atoms): 334 to 624 s each on 16 vCPUs (Intel Xeon).", "melt and quench of the insulator on the channel with PET-MAD, 10 runs (277 atoms): 549 to 6,176 s each on 16 vCPUs (AMD EPYC, Intel Xeon).", "r²SCAN relaxation of the stack in our DFT code, 10 runs (373 atoms): 424 to 878 s each on 16 vCPUs (AMD EPYC, Intel Xeon)."]}